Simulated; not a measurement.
{"formula": "TiSe", "space_group": "P6_3/mmc", "property": "altermagnetism and spin splitting", "method": {"name": "r²SCAN", "program": "dft", "known_error": "Its classing of a given order agreed with a second analysis for all 137 antiferromagnets in our tests, so it is as sure as the calculated order and structure."}, "notes": ["The remaining notes are on the crystal's structure and ground state.", "A real form can lie above another if it is made at high pressure or temperature. DFT can also misrank two forms, as r²SCAN puts rutile above anatase, and hcp Co above bcc.", "A non-collinear magnetic order, of which none was calculated, may be lower.", "Without a U, r²SCAN can turn an insulating sulfide or selenide with moments into a metal, as r²SCAN did GaV₄S₈ in our tests, though most such metals had no gap in HSE06 either."], "caution": "The crystal's structure or ground state is in some doubt; see the notes after the results.", "values": {"is_altermagnet": false, "largest_spin_moment_within_a_sphere_μB": 1.02, "best_other_order_less_best_altermagnet_meV_per_magnetic_atom": -83}, "structure": {"cell": {"a": 3.549, "c": 6.62}, "sites": [["Ti", "2a", 0, 0, 0], ["Se", "2c", "1/3", "2/3", 0.25]], "relaxed_in": "r²SCAN", "starting_structure": "a measured one from the Crystallography Open Database"}, "ground_state": {"method": "r²SCAN", "program": "dft", "energy_above_hull_meV_per_atom": 34, "magnetic_order": "antiferromagnetic"}, "notes_on_the_results": {"notes": ["In the calculated order, spins are parallel out to 3.31 Å, and opposed in 2/3 of the Ti–Ti pairs at 3.55 Å and in 2/3 at 4.85 Å. The real crystal's pattern can be another.", "It isn't an altermagnet, since a translation takes one spin's atoms to the other's, which makes the two spins' bands the same at every k-point. Of the orders that were searched, the best altermagnet lies 83 meV per Ti higher. That compares the best order of each sort on the structure and k-points of the search's rougher runs, and so leaves out what each gains by relaxing.", "The remaining notes are on the crystal's structure and ground state.", "Its volume ends 6% larger and its cell's c ends 6% longer than in the measured structure from which it began, which is beyond the usual error.", "The crystal lies 34 meV per atom above another structure of this formula, one built by analogy with a form of TiS, in space group P-6m2.", "Only some starts reach its moments, and DFT often gives such a metal moments that the real one lacks, so this one's may not be real.", "In its magnetic order, a distortion strains the crystal by up to 0.4%, which is averaged out in the structure that is given."]}}